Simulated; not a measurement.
{"formula": "Fe5Al6", "space_group": "Immm", "property": "pair of antisites", "of": {"defect": "Al and Fe on each other's sites", "charge": 0}, "method": {"name": "r²SCAN supercell, relaxed in a fixed cell", "program": "dft", "known_error": "It wasn't checked against measurement; in our tests larger cells changed it by up to 0.52 eV, and may change it by more where the two atoms aren't neighbours or leave their sites."}, "notes": ["Two nearby atoms of unlike elements, from among Al and Fe, were exchanged in an antiferromagnetic supercell of 110 atoms that repeats every 11.9 Å, and all atoms were relaxed in the fixed cell.", "An element's sites are numbered in the order in which the structure lists them.", "The remaining notes are on the crystal's structure and ground state.", "r²SCAN puts the magnetic metals Cr, Fe and Co too low in energy beside many of their compounds, so one that has been made can seem unstable, most of all where that element is among its competing phases.", "r²SCAN can give a metal moments that are too large, or that the real one lacks, and can choose the wrong order."], "caution": "The crystal's structure or ground state is in some doubt; see the notes after the results.", "values": {"energy_to_exchange_two_nearby_atoms_eV": 0.77}, "structure": {"cell": {"a": 3.947, "b": 6.46, "c": 11.449}, "sites": [["Fe", "2a", 0, 0, 0], ["Fe", "4i", 0, 0, 0.3117], ["Fe", "4j", 0.5, 0, 0.1483], ["Al", "4h", 0, 0.2058, 0.5], ["Al", "8l", 0, 0.2752, 0.1626]], "relaxed_in": "r²SCAN", "starting_structure": "a calculated one from the Alexandria database"}, "ground_state": {"method": "r²SCAN", "program": "dft", "energy_above_hull_meV_per_atom": 48, "magnetic_order": "antiferromagnetic"}, "notes_on_the_results": {"notes": ["The cheapest pair is Al2–Fe3 (2.60 Å), whose exchange takes 0.77 eV.", "The mean distance to the atoms that were nearest to each site goes from 2.60 to 2.57 Å with Fe on Al2's site (6 Fe and 3 Al, which end at 2.42 to 2.67 Å) and from 2.63 to 2.65 Å with Al on Fe3's site (5 Fe and 7 Al, which end at 2.53 to 2.72 Å).", "The exchanged atoms' moments: Fe +2.7 μB, against +2.5 on its own site. Each is counted in a sphere whose size follows the atom's shortest bond, so part of a change can come from that. It has a net moment of 1.31 μB.", "A learned potential (PET-OMat) gave DFT its first guesses, and found no other low minimum by pushing the atoms around this pair, leaving aside any in which it goes back. Also relaxed: Al2–Fe3 (2.67 Å), 0.04 eV higher; Al1–Fe3 (2.55 Å), 0.12 eV higher; Al2–Fe1 (2.58 Å), 0.20 eV higher; Al2–Fe3 (2.61 Å), 0.31 eV higher; Al1–Fe1 (2.74 Å), 0.33 eV higher; Al2–Fe1 (2.56 Å), 0.33 eV higher; Al2–Fe2 (2.46 Å), 0.35 eV higher; Al2–Fe3 (2.65 Å), 0.40 eV higher; Al1–Fe2 (2.54 Å), 0.43 eV higher; Al2–Fe2 (2.48 Å), 0.49 eV higher; Al2–Fe2 (2.47 Å), 0.70 eV higher; Al1–Fe2 (2.53 Å), 0.73 eV higher; and 1 more. Part of that comparison is only on the relaxation's coarser k-points.", "The remaining notes are on the crystal's structure and ground state.", "In its magnetic order, a distortion shifts atoms by up to 0.03 Å, which is averaged out in the structure that is given."]}, "run_times": {"this_property": ["The learned potential PET-OMat, relaxations of a supercell with an antisite pair (110 atoms, 14 defect positions): 59 s on 16 vCPUs (AMD EPYC).", "r²SCAN relaxation in a fixed cell, 18 runs (110 atoms, 16 k-points, spin-polarised): from 2.6 min to 5.5 min (both of those: 5 steps) on 16 vCPUs (AMD EPYC), summing to 67 min.", "r²SCAN single point, 16 runs (110 atoms, spin-polarised): from 1.7 min (16 k-points) to 9.9 min (108 k-points) on 16 vCPUs (AMD EPYC), summing to 53 min.", "r²SCAN single point (22 atoms, 80 k-points, spin-polarised): 83 s on 4 vCPUs (AMD EPYC).", "r²SCAN single point (22 atoms, 540 k-points, spin-polarised): 8 s on one H100 GPU.", "r²SCAN single point (110 atoms, 108 k-points, spin-polarised): 11 min on 32 vCPUs (Intel Xeon).", "Together these used 38 vCPU-hours and 8 s of an H100.", "Its runs, timed or not, include those on the perfect crystal."]}}